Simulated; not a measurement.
{"formula": "Sr2ZnTiS5", "space_group": "Cmc2_1", "property": "elastic stiffness", "method": {"name": "r²SCAN, from the stresses under small strains with the atoms relaxed, at 0 K", "program": "dft", "known_error": "In our tests of r²SCAN on semiconductors and insulators without moments, the bulk modulus was typically 6% from the measured one (167 crystals), and the shear modulus 4%, mostly too high (57)."}, "caution": "Some of these results are doubtful; see the notes after them.", "structure": {"cell": {"a": 3.819, "b": 17.134, "c": 12.116}, "sites": [["Sr", "4a", 0, 0.1098, 0], ["Sr", "4a", 0, 0.1277, 0.38], ["Zn", "4a", 0, 0.4404, 0.2387], ["Ti", "4a", 0, 0.2139, 0.6689], ["S", "4a", 0, 0.0677, 0.6341], ["S", "4a", 0, 0.2829, 0.0357], ["S", "4a", 0, 0.3015, 0.3066], ["S", "4a", 0, 0.3501, 0.6837], ["S", "4a", 0, 0.4998, 0.4037]], "relaxed_in": "r²SCAN", "starting_structure": "a calculated one from the Alexandria database"}, "values": {"bulk_modulus_GPa": null, "shear_modulus_GPa": null, "young_modulus_GPa": null, "poisson_ratio": null, "elastically_stable": null, "elastic_constants_GPa": null, "density_g_per_cm3": 3.76}, "ground_state": {"method": "r²SCAN", "program": "dft", "energy_above_hull_meV_per_atom": 50, "magnetic_order": "none"}, "notes_on_the_results": {"notes": ["A strain of about 1% moves atoms by up to 0.32 Å, too far for the stresses to be taken as linear in it, so there are no reliable elastic constants. The crystal is very soft along that motion, or unstable. Atoms of the site Ti move furthest, one of them roughly along a, under the strain ε₃ = +1%, ε₆ = −1.5% (x along a and y in the plane of a and b).", "A linear fit to the stresses all the same gives, in GPa, C₁₁ = 124, C₁₂ = 29.8, C₁₃ = 32.0, C₂₂ = 73.9, C₂₃ = 43.2, C₃₃ = 76.8, C₄₄ = 28.5, C₅₅ = 28.5, C₆₆ = 36.3 (atoms relaxed under strains of about 1%, x along a and y in the plane of a and b). Hill's mean of those gives a bulk modulus of 53.2 GPa and a shear modulus of 28.5 GPa. These numbers may be far off, and don't count as results.", "The remaining notes are on the crystal's structure and ground state.", "At its size, the gap in r²SCAN is typically 20 to 40% too narrow, by our tests, and can be under half the real one."]}, "run_times": {"this_property": ["r²SCAN relaxation in a fixed cell for the elastic constants, 6 runs (18 atoms, 144 k-points): from 47 s (5 steps) to 2.0 min (12 steps) on 16 vCPUs (AMD EPYC), summing to 8.7 min."]}}